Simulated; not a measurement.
{"formula": "Y5Al2Sb", "space_group": "I4/mcm", "property": "relaxed structure and formation energy", "method": {"name": "r²SCAN", "program": "dft", "known_error": "On alloys and other crystals with few anions or none in our tests, it missed measured formation enthalpies by 0.05 eV per atom and volumes by 1.5% on average. Its competing phases and elements may have used any of our builds. Put on one zero, their energies agreed within 0.13 meV per atom in nine of ten, but about one magnetic run in fifty ended in another state."}, "notes": ["A learned potential took the relaxation's first steps, and DFT finished it. No distortion of lower symmetry was looked for, except any that an order of spins or orbitals brings, so the crystal may be unstable against one.", "The values with spin–orbit coupling rest on a further run, with no atom moved and the spins started along c. All the others leave it out.", "The hull is built from a list of measured and predicted phases of these elements, in the same method. Most of those were relaxed by a learned potential and then loosely by DFT, which in a few left the potential's cell as it was.", "In our tests the cohesive energies of 22 transition metals missed by 0.4 eV per atom on average, and a compound carries its elements' errors in proportion.", "The states at the Fermi level are averaged over about 0.1 eV.", "A label such as Y1 counts that element's sites, in the structure's order.", "The formation energy is relative to hcp Y (ferromagnetic in r²SCAN, unlike the real metal; the moments lower that metal by about 40 meV per Y atom), fcc Al and rhombohedral Sb."], "caution": "Some of these results are doubtful; see the notes after them.", "values": {"formation_energy_eV_per_atom": -0.615, "energy_above_hull_meV_per_atom": 21, "cohesive_energy_eV_per_atom": 4.41, "band_gap_eV": 0.0, "states_at_fermi_level_per_eV_per_atom": 0.9, "unenhanced_sommerfeld_coefficient_mJ_per_K2_per_mol_of_atoms": 2.12, "density_g_per_cm3": 4.73, "volume_Å3_per_atom": 27.23, "magnetic_order": "ferromagnetic", "kind_of_order_is_decided_in_this_method": false, "net_moment_μB_per_formula_unit": 1.88, "formation_energy_with_spin_orbit_eV_per_atom": -0.614, "band_gap_with_spin_orbit_eV": 0.0, "states_at_fermi_level_with_spin_orbit_per_eV_per_atom": 0.9, "dimensions_of_bonding": 3, "is_polar": false, "nearest_neighbours_Å": {"Al–Al": 2.85, "Y–Al": 3.07, "Y–Sb": 3.31}, "neighbours": {"Y1": "4 Al at 3.15 Å, 2 Sb at 3.41 Å and 8 Y at 3.60 Å", "Y2": "3 Al (2 at 3.07 and 1 at 3.11 Å), 2 Sb at 3.31 Å and 6 Y at 3.45 to 3.85 Å", "Al": "1 Al at 2.85 Å and 8 Y (4 at 3.07, 2 at 3.11 and 2 at 3.15 Å)", "Sb": "10 Y (8 at 3.31 and 2 at 3.41 Å)"}, "lowest_mixture_of_other_formulas": [{"formula": "Y10Al3Sb3", "space_group": "P-62m", "share_of_atoms": 0.667, "formation_energy_eV_per_atom": -0.753, "structure_is_by_analogy": true}, {"formula": "Y3Al2", "space_group": "I4/mcm", "share_of_atoms": 0.208, "formation_energy_eV_per_atom": -0.4, "structure_is_by_analogy": true}, {"formula": "Y2Al", "space_group": "Pnma", "share_of_atoms": 0.125, "formation_energy_eV_per_atom": -0.336, "structure_is_from": "the Materials Project"}], "energy_above_that_mixture_meV_per_atom": 13}, "structure": {"cell": {"a": 7.991, "c": 13.643}, "sites": [["Y", "4c", 0, 0, 0], ["Y", "16l", 0.163, 0.663, 0.1463], ["Al", "8h", 0.3738, 0.8738, 0], ["Sb", "4a", 0, 0, 0.25]], "relaxed_in": "r²SCAN", "before_relaxation": {"source": "a calculated one from the Alexandria database", "space_group": "I4/mcm", "cell": {"a": 8.013, "c": 13.53}, "sites": [["Y", "4c", 0, 0, 0], ["Y", "16l", 0.1623, 0.6623, 0.1465], ["Al", "8h", 0.3712, 0.8712, 0], ["Sb", "4a", 0, 0, 0.25]]}}, "notes_on_the_results": {"notes": ["The crystal lies 21 meV per atom above another structure of this formula, one from our own calculations in space group Cmcm. That structure has a formation energy of −0.635 eV per atom and 27.7 Å³ per atom, and is listed with 16 atoms in its primitive cell. On its own mesh of k-points, that structure's gap is zero in r²SCAN.", "The relaxed crystal is itself among the listed phases, one from Alexandria.", "The magnetic order is undecided, since the lowest states are too close to rank with confidence. DFT often gives a metal weak moments that the real one lacks, so this one's may not be real."]}, "run_times": {"relaxation_and_ground_state": ["The learned potential PET-MAD, first guess at the structure, which DFT may not use (16 atoms): 14 s on 4 vCPUs (AMD EPYC).", "r²SCAN single point, 15 runs: from 9 s (16 atoms, 75 k-points, light settings) to 6.7 min (32 atoms, 100 k-points, spin-polarised) on 4 vCPUs, summing to 22 min.", "r²SCAN single point, 2 runs (32 atoms, 64 k-points, spin-polarised, light settings): 37 to 88 s each on 16 vCPUs (AMD EPYC).", "r²SCAN single point (32 atoms, 64 k-points, spin-polarised, light settings): 4 s on one H100 GPU.", "r²SCAN relaxation (16 atoms, 5×5×5 k-mesh, spin-polarised, 6 steps): 2.2 min on 4 vCPUs (Intel Xeon Platinum 8259CL).", "r²SCAN relaxation (32 atoms, 100 k-points, spin-polarised, 2 steps): 75 s on 16 vCPUs (AMD EPYC).", "r²SCAN single point (16 atoms, 75 k-points, spin-polarised, light settings): 16 s on one H100 GPU.", "r²SCAN single point with band energies (16 atoms, 200 k-points, bands at 70 k-points, spin-polarised): 2.2 min on 4 vCPUs (Intel Xeon).", "r²SCAN single point with density of states (16 atoms, 75 k-points, 600-point k-mesh for the density of states, spin-polarised): 54 s on 4 vCPUs (Intel Xeon 6975P-C).", "r²SCAN+SOC single point with density of states (16 atoms, 75 k-points, 600-point k-mesh for the density of states): 2.7 min on 16 vCPUs (AMD EPYC).", "Together these used 3.5 vCPU-hours and 20 s of an H100."]}}